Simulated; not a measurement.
{"series": "Adatoms on monolayer phosphorene", "what_changes": "what is put in", "about": "These values are gathered from the members' own records, and the series may have further members that aren't given here. A pair of members is compared in the methods that have both. The methods disagree on it if two put it in opposite orders, each by more than any stated margin, and it's otherwise too close to tell if one is within that margin. Signs are counted likewise. A percentage is null where the mean size is within the margin. Agreement between methods doesn't show that they're right.", "quantities": [{"quantity": "the neutral defect's formation energy, with every element from its own phase, in eV", "methods_and_checks": ["Plane-wave DFT in our DFT code, of single defects or pairs in free-standing monolayers, in cells of 72 to 252 sites at Γ, with no spin–orbit coupling. Each charge's lowest shape and spin was searched for, and charged cells are corrected to a lone defect. HSE06, r²SCAN+rVV10 and rev-vdW-DF2 are relaxed on their own lattices. The screened hybrid, whose exact exchange follows the sheet's screening, is a single point on HSE06's structure. X_Y is X on a site of Y, v a vacancy, ad an adatom and i an interstitial. The levels missed their lab check, by about 15% of the gap against 12 that were measured on substrates, and ordered those no better than chance. HSE06's type of doping was right in 24 of 26 cases. No formation energy was checked against a measurement."], "members": [{"member": "H_ad", "HSE06": 1.06, "r²SCAN+rVV10": 0.96, "rev-vdW-DF2": 0.9}, {"member": "B_ad", "HSE06": 3.07, "r²SCAN+rVV10": 2.87, "rev-vdW-DF2": 2.65}, {"member": "C_ad", "note": "At the charge 0, r²SCAN+rVV10 has another shape or spin than HSE06, and rev-vdW-DF2 starts from that. At the charge 0 the same atoms were 0.2 eV lower as another defect, in HSE06, which isn't counted.", "HSE06": 3.16, "r²SCAN+rVV10": 3.05, "rev-vdW-DF2": 2.96}, {"member": "N_ad", "note": "At the charge 0 the same atoms were 0.1 eV lower as another defect, in HSE06, which isn't counted.", "HSE06": 1.73, "r²SCAN+rVV10": 1.42, "rev-vdW-DF2": 1.37}, {"member": "O_ad", "HSE06": -1.99, "r²SCAN+rVV10": -2.23, "rev-vdW-DF2": -2.18}, {"member": "F_ad", "HSE06": -1.88, "r²SCAN+rVV10": -2.11, "rev-vdW-DF2": -2.09}, {"member": "Na_ad", "note": "The defect overlaps its images, so this value depends on the cell's size. In r²SCAN+rVV10 it moves by +0.19 eV from Γ to the zone's boundary.", "HSE06": -0.14, "r²SCAN+rVV10": -0.48, "rev-vdW-DF2": -0.5}, {"member": "Mg_ad", "note": "In HSE06 the neutral adatom has moved one of the sheet's atoms 1.7 Å off its site, so this isn't a plain adatom's value.", "HSE06": 0.56, "r²SCAN+rVV10": 0.52, "rev-vdW-DF2": 0.44}, {"member": "Al_ad", "note": "In HSE06 the neutral adatom has moved one of the sheet's atoms 1.5 Å off its site, so this isn't a plain adatom's value.", "HSE06": 1.67, "r²SCAN+rVV10": 1.62, "rev-vdW-DF2": 1.35}, {"member": "Si_ad", "note": "In HSE06 the neutral adatom has moved one of the sheet's atoms 1.2 Å off its site, so this isn't a plain adatom's value.", "HSE06": 1.85, "r²SCAN+rVV10": 1.92, "rev-vdW-DF2": 1.64}, {"member": "P_ad", "HSE06": 1.71, "r²SCAN+rVV10": 1.6, "rev-vdW-DF2": 1.49}, {"member": "S_ad", "HSE06": 0.04, "r²SCAN+rVV10": -0.01, "rev-vdW-DF2": 0.04}, {"member": "Cl_ad", "HSE06": -0.05, "r²SCAN+rVV10": -0.35, "rev-vdW-DF2": -0.39}, {"member": "K_ad", "note": "The defect overlaps its images, so this value depends on the cell's size. In r²SCAN+rVV10 it moves by +0.21 eV from Γ to the zone's boundary. In r²SCAN+rVV10 and rev-vdW-DF2 a carrier spreads over the cell, unlike in HSE06.", "HSE06": -0.68, "r²SCAN+rVV10": -1.1, "rev-vdW-DF2": -1.06}, {"member": "Ca_ad", "note": "The defect overlaps its images, so this value depends on the cell's size. In r²SCAN+rVV10 it moves by +0.15 eV from Γ to the zone's boundary.", "HSE06": 0.09, "r²SCAN+rVV10": -0.28, "rev-vdW-DF2": -0.49}, {"member": "Sc_ad", "note": "At the charge 0 the same atoms were 1.1 eV lower as another defect, in HSE06, which isn't counted.", "HSE06": 1.11, "r²SCAN+rVV10": 0.95, "rev-vdW-DF2": 0.83}, {"member": "Ti_ad", "note": "At the charge 0 the same atoms were 1.4 eV lower as another defect, in HSE06, which isn't counted.", "HSE06": 1.4, "r²SCAN+rVV10": 1.56, "rev-vdW-DF2": 1.67}, {"member": "V_ad", "note": "Its reservoir is a metal that HSE06 suits poorly. At the charge 0 the same atoms were 1.4 eV lower as another defect, in HSE06, which isn't counted.", "HSE06": 1.48, "r²SCAN+rVV10": 2.15, "rev-vdW-DF2": 2.44}, {"member": "Cr_ad", "note": "Its reservoir is a metal that HSE06 suits poorly. At the charge 0 the same atoms were 0.4 eV lower as another defect, in HSE06, which isn't counted.", "HSE06": 1.55, "r²SCAN+rVV10": 1.93, "rev-vdW-DF2": 2.39}, {"member": "Mn_ad", "note": "Its reservoir is a metal that HSE06 suits poorly. At the charge 0 the same atoms were 0.3 eV lower as another defect, in HSE06, which isn't counted.", "HSE06": 1.25, "r²SCAN+rVV10": 1.51, "rev-vdW-DF2": 2.11}, {"member": "Fe_ad", "note": "Its reservoir is a metal that HSE06 suits poorly. In HSE06 the neutral adatom has moved one of the sheet's atoms 1.5 Å off its site, so this isn't a plain adatom's value. At the charge 0, r²SCAN+rVV10 has another shape or spin than HSE06, and rev-vdW-DF2 starts from that. At the charge 0 the same atoms were 0.1 eV lower as another defect, in HSE06, which isn't counted.", "HSE06": 1.59, "r²SCAN+rVV10": 2.0, "rev-vdW-DF2": 1.82}, {"member": "Co_ad", "note": "Its reservoir is a metal that HSE06 suits poorly. At the charge 0, r²SCAN+rVV10 has another shape or spin than HSE06, and rev-vdW-DF2 starts from that. At the charge 0 the same atoms were 0.6 eV lower as another defect, in r²SCAN+rVV10, which isn't counted.", "HSE06": 1.22, "r²SCAN+rVV10": 1.67, "rev-vdW-DF2": 1.48}, {"member": "Ni_ad", "note": "Its reservoir is a metal that HSE06 suits poorly.", "HSE06": 0.68, "r²SCAN+rVV10": 0.89, "rev-vdW-DF2": 0.74}, {"member": "Cu_ad", "HSE06": 1.41, "r²SCAN+rVV10": 1.54, "rev-vdW-DF2": 1.31}, {"member": "Zn_ad", "note": "At the charge 0, r²SCAN+rVV10 has another shape or spin than HSE06, and rev-vdW-DF2 starts from that.", "r²SCAN+rVV10": 1.12, "rev-vdW-DF2": 0.99}, {"member": "Ga_ad", "note": "The defect overlaps its images, so this value depends on the cell's size. In r²SCAN+rVV10 it moves by +0.20 eV from Γ to the zone's boundary. In r²SCAN+rVV10 and rev-vdW-DF2 a carrier spreads over the cell, unlike in HSE06.", "HSE06": 1.2, "rev-vdW-DF2": 0.67}, {"member": "Ge_ad", "note": "In HSE06 the neutral adatom has moved one of the sheet's atoms 1.2 Å off its site, so this isn't a plain adatom's value.", "HSE06": 1.57, "r²SCAN+rVV10": 1.66, "rev-vdW-DF2": 1.35}, {"member": "As_ad", "HSE06": 1.67, "r²SCAN+rVV10": 1.59, "rev-vdW-DF2": 1.49}, {"member": "Se_ad", "HSE06": 0.28, "r²SCAN+rVV10": 0.29, "rev-vdW-DF2": 0.35}, {"member": "Br_ad", "HSE06": 0.18, "r²SCAN+rVV10": 0.14, "rev-vdW-DF2": 0.09}, {"member": "Zr_ad", "note": "At the charge 0 the same atoms were 1.8 eV lower as another defect, in HSE06, which isn't counted.", "HSE06": 1.95, "r²SCAN+rVV10": 1.88, "rev-vdW-DF2": 1.9}, {"member": "Nb_ad", "note": "In HSE06 the neutral adatom has moved one of the sheet's atoms 1.7 Å off its site, so this isn't a plain adatom's value. At the charge 0 the same atoms were 0.8 eV lower as another defect, in HSE06, which isn't counted. The defect bends or strains the whole cell, so its energies depend on the cell's size, and a substrate would change them.", "HSE06": 1.88}, {"member": "Mo_ad", "note": "In HSE06 the neutral adatom has moved one of the sheet's atoms 1.5 Å off its site, so this isn't a plain adatom's value. At the charge 0, r²SCAN+rVV10 has another shape or spin than HSE06, and rev-vdW-DF2 starts from that. At the charge 0 the same atoms were 1.1 eV lower as another defect, in HSE06, which isn't counted.", "HSE06": 2.79, "r²SCAN+rVV10": 2.86, "rev-vdW-DF2": 2.86}, {"member": "Ru_ad", "note": "Its reservoir is a metal that HSE06 suits poorly. At the charge 0, r²SCAN+rVV10 has another shape or spin than HSE06, and rev-vdW-DF2 starts from that.", "HSE06": 1.45, "r²SCAN+rVV10": 1.84, "rev-vdW-DF2": 1.68}, {"member": "Ag_ad", "HSE06": 1.52, "r²SCAN+rVV10": 1.66, "rev-vdW-DF2": 1.42}, {"member": "In_ad", "note": "The defect overlaps its images, so this value depends on the cell's size. In r²SCAN+rVV10 it moves by +0.24 eV from Γ to the zone's boundary. In r²SCAN+rVV10 and rev-vdW-DF2 a carrier spreads over the cell, unlike in HSE06.", "HSE06": 1.03, "r²SCAN+rVV10": 0.83, "rev-vdW-DF2": 0.53}, {"member": "Sn_ad", "HSE06": 1.67, "r²SCAN+rVV10": 1.57, "rev-vdW-DF2": 1.26}, {"member": "Sb_ad", "HSE06": 1.94, "r²SCAN+rVV10": 1.86, "rev-vdW-DF2": 1.69}, {"member": "Te_ad", "HSE06": 0.82, "r²SCAN+rVV10": 0.86, "rev-vdW-DF2": 0.86}, {"member": "I_ad", "HSE06": 0.47, "r²SCAN+rVV10": 0.46, "rev-vdW-DF2": 0.39}, {"member": "Cs_ad", "note": "The defect overlaps its images, so this value depends on the cell's size. In r²SCAN+rVV10 it moves by +0.22 eV from Γ to the zone's boundary. In r²SCAN+rVV10, rev-vdW-DF2 and r²SCAN+rVV10 in VASP a carrier spreads over the cell, unlike in HSE06.", "HSE06": -1.04, "r²SCAN+rVV10": -1.49, "rev-vdW-DF2": -1.42}, {"member": "Hf_ad", "note": "Its atoms didn't stay as named."}, {"member": "Ta_ad", "note": "At the charge 0 the same atoms were 2.0 eV lower as another defect, in HSE06, which isn't counted.", "HSE06": 3.81, "r²SCAN+rVV10": 3.87, "rev-vdW-DF2": 3.69}, {"member": "W_ad", "note": "In HSE06 the neutral adatom has moved one of the sheet's atoms 2.1 Å off its site, so this isn't a plain adatom's value. At the charge 0 the same atoms were 0.4 eV lower as another defect, in HSE06, which isn't counted.", "HSE06": 3.21, "r²SCAN+rVV10": 3.2, "rev-vdW-DF2": 2.91}, {"member": "Re_ad", "note": "Its reservoir is a metal that HSE06 suits poorly. In HSE06 the neutral adatom has moved one of the sheet's atoms 1.3 Å off its site, so this isn't a plain adatom's value.", "HSE06": 3.16, "r²SCAN+rVV10": 3.25, "rev-vdW-DF2": 3.05}, {"member": "Pt_ad", "note": "Its reservoir is a metal that HSE06 suits poorly.", "HSE06": 0.54, "r²SCAN+rVV10": 0.98, "rev-vdW-DF2": 0.92}, {"member": "Bi_ad", "HSE06": 1.97, "r²SCAN+rVV10": 1.92, "rev-vdW-DF2": 1.74}]}, {"quantity": "the (+1/0) level, in eV above the middle of each method's own gap", "methods_and_checks": ["Plane-wave DFT in our DFT code, of single defects or pairs in free-standing monolayers, in cells of 72 to 252 sites at Γ, with no spin–orbit coupling. Each charge's lowest shape and spin was searched for, and charged cells are corrected to a lone defect. HSE06, r²SCAN+rVV10 and rev-vdW-DF2 are relaxed on their own lattices. The screened hybrid, whose exact exchange follows the sheet's screening, is a single point on HSE06's structure. X_Y is X on a site of Y, v a vacancy, ad an adatom and i an interstitial. The levels missed their lab check, by about 15% of the gap against 12 that were measured on substrates, and ordered those no better than chance. HSE06's type of doping was right in 24 of 26 cases. No formation energy was checked against a measurement."], "members": [{"member": "H_ad", "note": "HSE06's gap is 1.60 eV.", "HSE06": -0.08, "screened hybrid": -0.14, "r²SCAN+rVV10": -0.15, "rev-vdW-DF2": -0.17}, {"member": "B_ad", "note": "HSE06's gap is 1.60 eV.", "HSE06": -0.27, "screened hybrid": -0.34, "r²SCAN+rVV10": -0.34, "rev-vdW-DF2": -0.27}, {"member": "C_ad", "note": "HSE06's gap is 1.60 eV. At the charge 0, r²SCAN+rVV10 has another shape or spin than HSE06, and rev-vdW-DF2 starts from that. At the charge 0 the same atoms were 0.2 eV lower as another defect, in HSE06, which isn't counted.", "HSE06": -0.95, "screened hybrid": -0.87, "r²SCAN+rVV10": -0.79, "rev-vdW-DF2": -0.62}, {"member": "N_ad", "note": "HSE06's gap is 1.60 eV. At the charge 0 the same atoms were 0.1 eV lower as another defect, in HSE06, which isn't counted.", "HSE06": -0.31, "screened hybrid": -0.39, "r²SCAN+rVV10": -0.38, "rev-vdW-DF2": -0.29}, {"member": "O_ad", "note": "No such level was found in or near the gap."}, {"member": "F_ad", "note": "HSE06's gap is 1.60 eV.", "HSE06": -0.29, "screened hybrid": -0.34, "r²SCAN+rVV10": -0.33, "rev-vdW-DF2": -0.37}, {"member": "Na_ad", "note": "HSE06's gap is 1.60 eV. The defect overlaps its images, so this value depends on the cell's size. In r²SCAN+rVV10 it moves by +0.19 eV from Γ to the zone's boundary.", "HSE06": 0.26, "screened hybrid": 0.2, "r²SCAN+rVV10": 0.05, "rev-vdW-DF2": -0.06}, {"member": "Mg_ad", "note": "HSE06's gap is 1.60 eV. In HSE06 the neutral adatom has moved one of the sheet's atoms 1.7 Å off its site, so this level may join two forms.", "HSE06": -0.6, "screened hybrid": -0.58, "r²SCAN+rVV10": -0.55, "rev-vdW-DF2": -0.47}, {"member": "Al_ad", "note": "HSE06's gap is 1.60 eV. In HSE06 the neutral adatom has moved one of the sheet's atoms 1.5 Å off its site, so this level may join two forms.", "HSE06": 0.14, "screened hybrid": 0.07, "r²SCAN+rVV10": 0.02, "rev-vdW-DF2": 0.18}, {"member": "Si_ad", "note": "HSE06's gap is 1.60 eV. In HSE06 the neutral adatom has moved one of the sheet's atoms 1.2 Å off its site, so this level may join two forms.", "HSE06": -0.74, "screened hybrid": -0.64, "r²SCAN+rVV10": -0.61, "rev-vdW-DF2": -0.59}, {"member": "P_ad", "note": "HSE06's gap is 1.60 eV.", "HSE06": -0.19, "screened hybrid": -0.25, "r²SCAN+rVV10": -0.28, "rev-vdW-DF2": -0.21}, {"member": "S_ad", "note": "No such level was found in or near the gap."}, {"member": "Cl_ad", "note": "HSE06's gap is 1.60 eV.", "HSE06": -0.53, "screened hybrid": -0.59, "r²SCAN+rVV10": -0.58, "rev-vdW-DF2": -0.59}, {"member": "K_ad", "note": "HSE06's gap is 1.60 eV. The defect overlaps its images, so this value depends on the cell's size. In r²SCAN+rVV10 it moves by +0.21 eV from Γ to the zone's boundary. In r²SCAN+rVV10, rev-vdW-DF2 and r²SCAN+rVV10 with spin–orbit coupling a carrier spreads over the cell, unlike in HSE06.", "HSE06": 0.3, "screened hybrid": 0.22, "r²SCAN+rVV10": 0.07, "rev-vdW-DF2": -0.04}, {"member": "Ca_ad", "note": "HSE06's gap is 1.60 eV.", "HSE06": -0.07, "screened hybrid": -0.11, "r²SCAN+rVV10": -0.2, "rev-vdW-DF2": -0.32}, {"member": "Sc_ad", "note": "HSE06's gap is 1.60 eV. At the charge +1, r²SCAN+rVV10 has another shape or spin than HSE06, and rev-vdW-DF2 starts from that. At the charge 0 the same atoms were 1.1 eV lower as another defect, in HSE06, which isn't counted.", "HSE06": -0.15, "screened hybrid": -0.27, "r²SCAN+rVV10": -0.29, "rev-vdW-DF2": -0.43}, {"member": "Ti_ad", "note": "HSE06's gap is 1.60 eV. At the charge 0 the same atoms were 1.4 eV lower as another defect, in HSE06, which isn't counted.", "HSE06": -0.06, "screened hybrid": -0.13, "r²SCAN+rVV10": -0.22, "rev-vdW-DF2": -0.39}, {"member": "V_ad", "note": "HSE06's gap is 1.60 eV. At the charge +1 the same atoms were 0.2 eV lower as another defect, in r²SCAN+rVV10's rough search, which isn't counted. At the charge 0 the same atoms were 1.4 eV lower as another defect, in HSE06, which isn't counted.", "HSE06": 0.05, "screened hybrid": -0.06, "r²SCAN+rVV10": -0.16, "rev-vdW-DF2": -0.31}, {"member": "Cr_ad", "note": "HSE06's gap is 1.60 eV. At the charge 0 the same atoms were 0.4 eV lower as another defect, in HSE06, which isn't counted.", "HSE06": 0.13, "screened hybrid": 0.02, "r²SCAN+rVV10": -0.08, "rev-vdW-DF2": -0.15}, {"member": "Mn_ad", "note": "HSE06's gap is 1.60 eV. At the charge 0 the same atoms were 0.3 eV lower as another defect, in HSE06, which isn't counted.", "HSE06": -0.11, "screened hybrid": -0.2, "r²SCAN+rVV10": -0.32, "rev-vdW-DF2": -0.61}, {"member": "Fe_ad", "note": "HSE06's gap is 1.60 eV. In HSE06 the neutral adatom has moved one of the sheet's atoms 1.5 Å off its site, so this level may join two forms. At the charge 0, r²SCAN+rVV10 has another shape or spin than HSE06, and rev-vdW-DF2 starts from that. At the charge +1 the same atoms were 0.2 eV lower as another defect, in r²SCAN+rVV10's rough search, which isn't counted. At the charge 0 the same atoms were 0.1 eV lower as another defect, in HSE06, which isn't counted.", "HSE06": -0.16, "screened hybrid": -0.13, "r²SCAN+rVV10": -0.43, "rev-vdW-DF2": -0.74}, {"member": "Co_ad", "note": "HSE06's gap is 1.60 eV. At the charge 0, r²SCAN+rVV10 has another shape or spin than HSE06, and rev-vdW-DF2 starts from that. At the charge 0 the same atoms were 0.6 eV lower as another defect, in r²SCAN+rVV10, which isn't counted.", "HSE06": 0.09, "screened hybrid": -0.03, "r²SCAN+rVV10": -0.24, "rev-vdW-DF2": -0.56}, {"member": "Ni_ad", "note": "HSE06's gap is 1.60 eV.", "HSE06": -0.49, "screened hybrid": -0.85, "r²SCAN+rVV10": -0.81}, {"member": "Cu_ad", "note": "HSE06's gap is 1.60 eV.", "HSE06": 0.19, "screened hybrid": 0.1, "r²SCAN+rVV10": -0.02, "rev-vdW-DF2": -0.11}, {"member": "Zn_ad", "note": "HSE06's gap is 1.60 eV. At the charge 0, r²SCAN+rVV10 has another shape or spin than HSE06, and rev-vdW-DF2 starts from that.", "HSE06": -0.75, "screened hybrid": -0.6, "r²SCAN+rVV10": -0.77, "rev-vdW-DF2": -0.69}, {"member": "Ga_ad", "note": "HSE06's gap is 1.60 eV. The defect overlaps its images, so this value depends on the cell's size. In r²SCAN+rVV10 it moves by +0.20 eV from Γ to the zone's boundary. In r²SCAN+rVV10, rev-vdW-DF2 and r²SCAN+rVV10 with spin–orbit coupling a carrier spreads over the cell, unlike in HSE06.", "HSE06": 0.26, "screened hybrid": 0.21, "r²SCAN+rVV10": 0.06, "rev-vdW-DF2": -0.02}, {"member": "Ge_ad", "note": "HSE06's gap is 1.60 eV. In HSE06 the neutral adatom has moved one of the sheet's atoms 1.2 Å off its site, so this level may join two forms.", "HSE06": -0.51, "screened hybrid": -0.41, "r²SCAN+rVV10": -0.39, "rev-vdW-DF2": -0.39}, {"member": "As_ad", "note": "HSE06's gap is 1.60 eV.", "HSE06": -0.17, "screened hybrid": -0.23, "r²SCAN+rVV10": -0.25, "rev-vdW-DF2": -0.2}, {"member": "Se_ad", "note": "No such level was found in or near the gap."}, {"member": "Br_ad", "note": "HSE06's gap is 1.60 eV.", "HSE06": -0.67, "screened hybrid": -0.73, "r²SCAN+rVV10": -0.71, "rev-vdW-DF2": -0.68}, {"member": "Zr_ad", "note": "HSE06's gap is 1.60 eV. At the charge 0 the same atoms were 1.8 eV lower as another defect, in HSE06, which isn't counted.", "HSE06": -0.3, "screened hybrid": -0.33, "r²SCAN+rVV10": -0.38, "rev-vdW-DF2": -0.53}, {"member": "Nb_ad", "note": "HSE06's gap is 1.60 eV. In HSE06 the neutral adatom has moved one of the sheet's atoms 1.7 Å off its site, so this isn't a plain adatom's value. At the charge +1, r²SCAN+rVV10 has another shape or spin than HSE06, and rev-vdW-DF2 starts from that. At the charge +1 the carrier is lower when spread over the cell in r²SCAN+rVV10, where a higher state that holds it is counted. At the charge +1 the same atoms were 1.0 eV lower as another defect, in HSE06, which isn't counted. At the charge 0 the same atoms were 0.8 eV lower as another defect, in HSE06, which isn't counted."}, {"member": "Mo_ad", "note": "HSE06's gap is 1.60 eV. In HSE06 the neutral adatom has moved one of the sheet's atoms 1.5 Å off its site, so this level may join two forms. At the charge 0, r²SCAN+rVV10 has another shape or spin than HSE06, and rev-vdW-DF2 starts from that. At the charge +1 the same atoms were 0.7 eV lower as another defect, in r²SCAN+rVV10's rough search, which isn't counted. At the charge 0 the same atoms were 1.1 eV lower as another defect, in HSE06, which isn't counted.", "HSE06": -0.72, "screened hybrid": -0.83, "r²SCAN+rVV10": -0.86, "rev-vdW-DF2": -0.82}, {"member": "Ru_ad", "note": "HSE06's gap is 1.60 eV. At the charge 0, r²SCAN+rVV10 has another shape or spin than HSE06, and rev-vdW-DF2 starts from that.", "HSE06": -0.65, "screened hybrid": -0.67, "r²SCAN+rVV10": -0.74, "rev-vdW-DF2": -0.88}, {"member": "Ag_ad", "note": "HSE06's gap is 1.60 eV.", "HSE06": 0.14, "screened hybrid": 0.08, "r²SCAN+rVV10": -0.02, "rev-vdW-DF2": -0.14}, {"member": "In_ad", "note": "HSE06's gap is 1.60 eV. The defect overlaps its images, so this value depends on the cell's size. In r²SCAN+rVV10 it moves by +0.24 eV from Γ to the zone's boundary. In r²SCAN+rVV10, rev-vdW-DF2 and r²SCAN+rVV10 with spin–orbit coupling a carrier spreads over the cell, unlike in HSE06.", "HSE06": 0.31, "screened hybrid": 0.23, "r²SCAN+rVV10": 0.07, "rev-vdW-DF2": -0.02}, {"member": "Sn_ad", "note": "HSE06's gap is 1.60 eV.", "HSE06": -0.11, "screened hybrid": -0.09, "r²SCAN+rVV10": -0.15, "rev-vdW-DF2": -0.2}, {"member": "Sb_ad", "note": "HSE06's gap is 1.60 eV.", "HSE06": -0.08, "screened hybrid": -0.12, "r²SCAN+rVV10": -0.15, "rev-vdW-DF2": -0.13}, {"member": "Te_ad", "note": "No such level was found in or near the gap."}, {"member": "I_ad", "note": "HSE06's gap is 1.60 eV.", "HSE06": -0.81, "screened hybrid": -0.86, "r²SCAN+rVV10": -0.81, "rev-vdW-DF2": -0.73}, {"member": "Cs_ad", "note": "HSE06's gap is 1.60 eV. The defect overlaps its images, so this value depends on the cell's size. In r²SCAN+rVV10 it moves by +0.22 eV from Γ to the zone's boundary. In r²SCAN+rVV10, rev-vdW-DF2, r²SCAN+rVV10 with spin–orbit coupling and r²SCAN+rVV10 in VASP a carrier spreads over the cell, unlike in HSE06.", "HSE06": 0.32, "screened hybrid": 0.24, "r²SCAN+rVV10": 0.09, "rev-vdW-DF2": -0.03}, {"member": "Hf_ad", "note": "Its atoms didn't stay as named."}, {"member": "Ta_ad", "note": "HSE06's gap is 1.60 eV. At the charge 0 the same atoms were 2.0 eV lower as another defect, in HSE06, which isn't counted.", "HSE06": -0.42, "screened hybrid": -0.45, "r²SCAN+rVV10": -0.48, "rev-vdW-DF2": -0.54}, {"member": "W_ad", "note": "HSE06's gap is 1.60 eV. In HSE06 the neutral adatom has moved one of the sheet's atoms 2.1 Å off its site, so this isn't a plain adatom's value. At the charge +1 the same atoms were 2.3 eV lower as another defect, in r²SCAN+rVV10's rough search, which isn't counted. At the charge 0 the same atoms were 0.4 eV lower as another defect, in HSE06, which isn't counted.", "HSE06": -0.58, "screened hybrid": -0.56, "r²SCAN+rVV10": -0.54, "rev-vdW-DF2": -0.54}, {"member": "Re_ad", "note": "HSE06's gap is 1.60 eV. In HSE06 the neutral adatom has moved one of the sheet's atoms 1.3 Å off its site, so this isn't a plain adatom's value. At the charge +1 the carrier is lower when spread over the cell in r²SCAN+rVV10, where a higher state that holds it is counted. At the charge +1 the same atoms were 1.6 eV lower as another defect, in r²SCAN+rVV10's rough search, which isn't counted.", "HSE06": -0.99, "screened hybrid": -0.99, "r²SCAN+rVV10": -0.89, "rev-vdW-DF2": -0.7}, {"member": "Pt_ad", "note": "No such level was found in or near the gap."}, {"member": "Bi_ad", "note": "HSE06's gap is 1.60 eV.", "HSE06": -0.07, "screened hybrid": -0.11, "r²SCAN+rVV10": -0.13, "rev-vdW-DF2": -0.12}]}, {"quantity": "the (0/-1) level, in eV above the middle of each method's own gap", "methods_and_checks": ["Plane-wave DFT in our DFT code, of single defects or pairs in free-standing monolayers, in cells of 72 to 252 sites at Γ, with no spin–orbit coupling. Each charge's lowest shape and spin was searched for, and charged cells are corrected to a lone defect. HSE06, r²SCAN+rVV10 and rev-vdW-DF2 are relaxed on their own lattices. The screened hybrid, whose exact exchange follows the sheet's screening, is a single point on HSE06's structure. X_Y is X on a site of Y, v a vacancy, ad an adatom and i an interstitial. The levels missed their lab check, by about 15% of the gap against 12 that were measured on substrates, and ordered those no better than chance. HSE06's type of doping was right in 24 of 26 cases. No formation energy was checked against a measurement."], "members": [{"member": "H_ad", "note": "HSE06's gap is 1.60 eV.", "HSE06": 0.62, "screened hybrid": 0.62, "r²SCAN+rVV10": 0.55, "rev-vdW-DF2": 0.46}, {"member": "B_ad", "note": "HSE06's gap is 1.60 eV. At the charge -1 the same atoms were 1.6 eV lower as another defect, in r²SCAN+rVV10's rough search, which isn't counted.", "HSE06": 0.47, "screened hybrid": 0.49, "r²SCAN+rVV10": 0.47, "rev-vdW-DF2": 0.44}, {"member": "C_ad", "note": "HSE06's gap is 1.60 eV. At the charge 0, r²SCAN+rVV10 has another shape or spin than HSE06, and rev-vdW-DF2 starts from that. At the charge 0 the same atoms were 0.2 eV lower as another defect, in HSE06, which isn't counted.", "HSE06": 0.3, "screened hybrid": 0.26, "r²SCAN+rVV10": 0.28, "rev-vdW-DF2": 0.22}, {"member": "N_ad", "note": "HSE06's gap is 1.60 eV. At the charge 0 the same atoms were 0.1 eV lower as another defect, in HSE06, which isn't counted.", "HSE06": 0.12, "screened hybrid": 0.16, "r²SCAN+rVV10": 0.18, "rev-vdW-DF2": 0.18}, {"member": "O_ad", "note": "No such level was found in or near the gap."}, {"member": "F_ad", "note": "HSE06's gap is 1.60 eV.", "HSE06": 0.44, "screened hybrid": 0.45, "r²SCAN+rVV10": 0.43, "rev-vdW-DF2": 0.37}, {"member": "Na_ad", "note": "HSE06's gap is 1.60 eV. The defect overlaps its images, so this value depends on the cell's size.", "HSE06": 1.0, "screened hybrid": 0.93}, {"member": "Mg_ad", "note": "No such level was found in or near the gap."}, {"member": "Al_ad", "note": "HSE06's gap is 1.60 eV. In HSE06 the neutral adatom has moved one of the sheet's atoms 1.5 Å off its site, so this isn't a plain adatom's value.", "HSE06": 0.62, "screened hybrid": 0.65, "r²SCAN+rVV10": 0.68, "rev-vdW-DF2": 0.72}, {"member": "Si_ad", "note": "No such level was found in or near the gap."}, {"member": "P_ad", "note": "HSE06's gap is 1.60 eV. At the charge -1, r²SCAN+rVV10 has another shape or spin than HSE06, and rev-vdW-DF2 starts from that.", "HSE06": 0.39, "screened hybrid": 0.47, "r²SCAN+rVV10": 0.49, "rev-vdW-DF2": 0.43}, {"member": "S_ad", "note": "No such level was found in or near the gap."}, {"member": "Cl_ad", "note": "HSE06's gap is 1.60 eV.", "HSE06": 0.35, "screened hybrid": 0.36, "r²SCAN+rVV10": 0.34, "rev-vdW-DF2": 0.28}, {"member": "K_ad", "note": "HSE06's gap is 1.60 eV. The defect overlaps its images, so this value depends on the cell's size.", "HSE06": 1.01, "screened hybrid": 0.94}, {"member": "Ca_ad", "note": "No such level was found in or near the gap."}, {"member": "Sc_ad", "note": "HSE06's gap is 1.60 eV. The defect overlaps its images, so this value depends on the cell's size. In r²SCAN+rVV10 it moves by +0.13 eV from Γ to the zone's boundary. At the charge 0 the same atoms were 1.1 eV lower as another defect, in HSE06, which isn't counted. At the charge -1 the same atoms were 2.0 eV lower as another defect, in r²SCAN+rVV10's rough search, which isn't counted.", "HSE06": 1.12, "screened hybrid": 1.05, "r²SCAN+rVV10": 0.88, "rev-vdW-DF2": 0.77}, {"member": "Ti_ad", "note": "HSE06's gap is 1.60 eV. The defect overlaps its images, so this value depends on the cell's size. At the charge -1 the carrier is lower when spread over the cell in HSE06, where a higher state that holds it is counted. At the charge 0 the same atoms were 1.4 eV lower as another defect, in HSE06, which isn't counted. At the charge -1 the same atoms were 1.9 eV lower as another defect, in r²SCAN+rVV10's rough search, which isn't counted.", "HSE06": 1.24, "screened hybrid": 1.25}, {"member": "V_ad", "note": "HSE06's gap is 1.60 eV. The defect overlaps its images, so this value depends on the cell's size. In r²SCAN+rVV10 it moves by +0.14 eV from Γ to the zone's boundary. At the charge 0 the same atoms were 1.4 eV lower as another defect, in HSE06, which isn't counted. At the charge -1 the same atoms were 1.7 eV lower as another defect, in r²SCAN+rVV10's rough search, which isn't counted.", "HSE06": 1.05, "screened hybrid": 0.97, "r²SCAN+rVV10": 0.78}, {"member": "Cr_ad", "note": "HSE06's gap is 1.60 eV. The defect overlaps its images, so this value depends on the cell's size. In r²SCAN+rVV10 it moves by +0.24 eV from Γ to the zone's boundary. At the charge 0 the same atoms were 0.4 eV lower as another defect, in HSE06, which isn't counted. At the charge -1 the same atoms were 1.6 eV lower as another defect, in r²SCAN+rVV10's rough search, which isn't counted.", "HSE06": 1.0, "screened hybrid": 0.92, "r²SCAN+rVV10": 0.73, "rev-vdW-DF2": 0.57}, {"member": "Mn_ad", "note": "No such level was found in or near the gap."}, {"member": "Fe_ad", "note": "HSE06's gap is 1.60 eV. The defect overlaps its images, so this value depends on the cell's size. In r²SCAN+rVV10 it moves by +0.20 eV from Γ to the zone's boundary. In HSE06 the neutral adatom has moved one of the sheet's atoms 1.5 Å off its site, so this isn't a plain adatom's value. At the charge 0, r²SCAN+rVV10 has another shape or spin than HSE06, and rev-vdW-DF2 starts from that. At the charge -1, r²SCAN+rVV10 has another shape or spin than HSE06, and rev-vdW-DF2 starts from that. At the charge 0 the same atoms were 0.1 eV lower as another defect, in HSE06, which isn't counted. At the charge -1 the same atoms were 0.7 eV lower as another defect, in r²SCAN+rVV10's rough search, which isn't counted.", "HSE06": 0.97, "screened hybrid": 0.82, "r²SCAN+rVV10": 0.8}, {"member": "Co_ad", "note": "HSE06's gap is 1.60 eV. At the charge 0, r²SCAN+rVV10 has another shape or spin than HSE06, and rev-vdW-DF2 starts from that. At the charge -1, r²SCAN+rVV10 has another shape or spin than HSE06, and rev-vdW-DF2 starts from that. At the charge 0 the same atoms were 0.6 eV lower as another defect, in r²SCAN+rVV10, which isn't counted. At the charge -1 the same atoms were 0.3 eV lower as another defect, in r²SCAN+rVV10's rough search, which isn't counted.", "HSE06": 0.82, "screened hybrid": 0.78, "r²SCAN+rVV10": 0.82, "rev-vdW-DF2": 0.6}, {"member": "Ni_ad", "note": "HSE06's gap is 1.60 eV. At the charge -1 the carrier is lower when spread over the cell in HSE06 and r²SCAN+rVV10, where a higher state that holds it is counted. At the charge -1 the same atoms were 0.2 eV lower as another defect, in r²SCAN+rVV10's rough search, which isn't counted.", "HSE06": 1.15, "screened hybrid": 1.26, "r²SCAN+rVV10": 1.12, "rev-vdW-DF2": 1.04}, {"member": "Cu_ad", "note": "HSE06's gap is 1.60 eV.", "HSE06": 0.6, "screened hybrid": 0.55, "r²SCAN+rVV10": 0.57, "rev-vdW-DF2": 0.63}, {"member": "Zn_ad", "note": "No such level was found in or near the gap."}, {"member": "Ga_ad", "note": "HSE06's gap is 1.60 eV. The defect overlaps its images, so this value depends on the cell's size.", "HSE06": 1.01, "screened hybrid": 0.93}, {"member": "Ge_ad", "note": "HSE06's gap is 1.60 eV. In HSE06 the neutral adatom has moved one of the sheet's atoms 1.2 Å off its site, so this level may join two forms.", "HSE06": 1.27, "screened hybrid": 1.15}, {"member": "As_ad", "note": "HSE06's gap is 1.60 eV. At the charge -1, r²SCAN+rVV10 has another shape or spin than HSE06, and rev-vdW-DF2 starts from that.", "HSE06": 0.52, "screened hybrid": 0.59, "r²SCAN+rVV10": 0.52, "rev-vdW-DF2": 0.48}, {"member": "Se_ad", "note": "No such level was found in or near the gap."}, {"member": "Br_ad", "note": "HSE06's gap is 1.60 eV.", "HSE06": 0.31, "screened hybrid": 0.32, "r²SCAN+rVV10": 0.3, "rev-vdW-DF2": 0.25}, {"member": "Zr_ad", "note": "HSE06's gap is 1.60 eV. At the charge -1 the carrier is lower when spread over the cell in r²SCAN+rVV10, where a higher state that holds it is counted. At the charge 0 the same atoms were 1.8 eV lower as another defect, in HSE06, which isn't counted. At the charge -1 the same atoms were 0.6 eV lower as another defect, in HSE06, which isn't counted.", "HSE06": 1.1, "screened hybrid": 1.08, "r²SCAN+rVV10": 0.95, "rev-vdW-DF2": 0.76}, {"member": "Nb_ad", "note": "HSE06's gap is 1.60 eV. In HSE06 the neutral adatom has moved one of the sheet's atoms 1.7 Å off its site, so this isn't a plain adatom's value. At the charge 0 the same atoms were 0.8 eV lower as another defect, in HSE06, which isn't counted. At the charge -1 the same atoms were 0.6 eV lower as another defect, in r²SCAN+rVV10's rough search, which isn't counted.", "HSE06": 0.61, "screened hybrid": 0.59}, {"member": "Mo_ad", "note": "HSE06's gap is 1.60 eV. In HSE06 the neutral adatom has moved one of the sheet's atoms 1.5 Å off its site, so this isn't a plain adatom's value. At the charge 0, r²SCAN+rVV10 has another shape or spin than HSE06, and rev-vdW-DF2 starts from that. At the charge -1, r²SCAN+rVV10 has another shape or spin than HSE06, and rev-vdW-DF2 starts from that. At the charge 0 the same atoms were 1.1 eV lower as another defect, in HSE06, which isn't counted. At the charge -1 the same atoms were 1.3 eV lower as another defect, in HSE06, which isn't counted.", "HSE06": 0.71, "screened hybrid": 0.71, "r²SCAN+rVV10": 0.66, "rev-vdW-DF2": 0.49}, {"member": "Ru_ad", "note": "HSE06's gap is 1.60 eV. At the charge 0, r²SCAN+rVV10 has another shape or spin than HSE06, and rev-vdW-DF2 starts from that. At the charge -1 the same atoms were 1.2 eV lower as another defect, in r²SCAN+rVV10's rough search, which isn't counted.", "HSE06": 0.54, "screened hybrid": 0.51, "r²SCAN+rVV10": 0.58, "rev-vdW-DF2": 0.69}, {"member": "Ag_ad", "note": "HSE06's gap is 1.60 eV. The defect overlaps its images, so this value depends on the cell's size. In r²SCAN+rVV10 it moves by +0.29 eV from Γ to the zone's boundary.", "HSE06": 1.02, "screened hybrid": 0.96, "r²SCAN+rVV10": 0.75, "rev-vdW-DF2": 0.62}, {"member": "In_ad", "note": "HSE06's gap is 1.60 eV. The defect overlaps its images, so this value depends on the cell's size.", "HSE06": 1.2, "screened hybrid": 1.25}, {"member": "Sn_ad", "note": "HSE06's gap is 1.60 eV.", "HSE06": 1.12, "screened hybrid": 1.1}, {"member": "Sb_ad", "note": "HSE06's gap is 1.60 eV.", "HSE06": 0.69, "screened hybrid": 0.69, "r²SCAN+rVV10": 0.62, "rev-vdW-DF2": 0.58}, {"member": "Te_ad", "note": "No such level was found in or near the gap."}, {"member": "I_ad", "note": "HSE06's gap is 1.60 eV.", "HSE06": 0.33, "screened hybrid": 0.34, "r²SCAN+rVV10": 0.32, "rev-vdW-DF2": 0.24}, {"member": "Cs_ad", "note": "HSE06's gap is 1.60 eV. The defect overlaps its images, so this value depends on the cell's size.", "HSE06": 1.03, "screened hybrid": 0.95}, {"member": "Hf_ad", "note": "Its atoms didn't stay as named."}, {"member": "Ta_ad", "note": "HSE06's gap is 1.60 eV. At the charge 0 the same atoms were 2.0 eV lower as another defect, in HSE06, which isn't counted. At the charge -1 the same atoms were 1.8 eV lower as another defect, in r²SCAN+rVV10's rough search, which isn't counted.", "HSE06": 0.55, "screened hybrid": 0.6, "r²SCAN+rVV10": 0.53, "rev-vdW-DF2": 0.31}, {"member": "W_ad", "note": "HSE06's gap is 1.60 eV. In HSE06 the neutral adatom has moved one of the sheet's atoms 2.1 Å off its site, so this isn't a plain adatom's value. At the charge 0 the same atoms were 0.4 eV lower as another defect, in HSE06, which isn't counted. At the charge -1 the same atoms were 0.6 eV lower as another defect, in r²SCAN+rVV10, which isn't counted.", "HSE06": 0.83, "screened hybrid": 0.8, "r²SCAN+rVV10": 1.11, "rev-vdW-DF2": 1.12}, {"member": "Re_ad", "note": "HSE06's gap is 1.60 eV. In HSE06 the neutral adatom has moved one of the sheet's atoms 1.3 Å off its site, so this isn't a plain adatom's value. At the charge -1 the same atoms were 1.2 eV lower as another defect, in r²SCAN+rVV10's rough search, which isn't counted.", "HSE06": 0.41, "screened hybrid": 0.39, "r²SCAN+rVV10": 0.36, "rev-vdW-DF2": 0.36}, {"member": "Pt_ad", "note": "HSE06's gap is 1.60 eV. At the charge -1 the carrier is lower when spread over the cell in HSE06 and r²SCAN+rVV10, where a higher state that holds it is counted.", "HSE06": 1.2, "r²SCAN+rVV10": 1.02}, {"member": "Bi_ad", "note": "HSE06's gap is 1.60 eV.", "HSE06": 0.77, "screened hybrid": 0.77, "r²SCAN+rVV10": 0.68, "rev-vdW-DF2": 0.62}]}]}